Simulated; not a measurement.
{"formula": "PdP3", "space_group": "Im-3", "property": "plasma frequency and Fermi velocity", "method": {"name": "r²SCAN", "program": "The DFT code and BoltzTraP2 26.3.1", "known_error": "In our tests on 28 metals, its plasma frequencies missed the measured ones by 13% in the median and were mostly too high, most of all in the magnets Fe and FeSn, at 1.7 and 2.6 times the measured."}, "notes": ["BoltzTraP2 interpolated the bands from 340 irreducible k-points. The sums over the Fermi surface are at 300 K, without spin–orbit coupling. The plasma frequency is Drude's, unscreened. All electrons are taken to have one mean free path λ, which isn't calculated. Correlations that make electrons heavier are left out."], "values": {"plasma_frequency_eV": 2.47, "rms_fermi_velocity_1e5_m_per_s": 2.81, "resistivity_times_mean_free_path_1e-16_ohm_m2": 25.3}, "structure": {"cell": {"a": 8.181}, "sites": [["Pd", "8c", 0.25, 0.25, 0.25], ["P", "24g", 0, 0.1346, 0.3638]], "relaxed_in": "r²SCAN", "starting_structure": "a calculated one from the Materials Project"}, "ground_state": {"method": "r²SCAN", "program": "dft", "energy_above_hull_meV_per_atom": 81, "magnetic_order": "none"}, "run_times": {"this_property": ["r²SCAN single point with band energies (16 atoms, 6×6×6 k-mesh, bands at 23 k-points): 13 s on 4 vCPUs (AMD EPYC).", "r²SCAN single point with band energies, 6 runs (16 atoms, 6×6×6 k-mesh): from 10 s (bands at 57 k-points) to 18 s (bands at 320 k-points) on 16 vCPUs (AMD EPYC), summing to 78 s.", "BoltzTraP2, band interpolation and Boltzmann transport, 4 runs (16 atoms, 4 bands): from 2 s (57 irreducible k-points) to 5 s (340 irreducible k-points) on 4 vCPUs (AMD EPYC), summing to 13 s.", "Together these used 23 vCPU-minutes."]}}